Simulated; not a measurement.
{"formula": "CoNi3", "space_group": "P6_3/mmc", "property": "magnetic ground state among collinear orders", "method": {"name": "r²SCAN", "program": "dft", "known_error": "On metals of V to Ni other than oxides and halides in our tests, it told rightly whether a magnet has a net moment or is an antiferromagnet in 82 of 96, made strong magnets' net moments 14% too large on average, and gave moments to 13 of 22 that have no magnetic order. Its competing phases and elements may have used any of our builds. Put on one zero, their energies agreed within 0.13 meV per atom in nine of ten, but about one magnetic run in fifty ended in another state."}, "notes": ["The moments are spins alone, and a site's is that within a sphere whose radius is about 0.4 of its atom's shortest bond.", "Moments that are too large can reverse the polarisation's sign, as they do in iron.", "r²SCAN puts the magnetic metals Cr, Fe and Co too low in energy beside many of their compounds, so one that has been made can seem unstable, most of all where that element is among its competing phases.", "In our tests r²SCAN made most magnetic metals' net moments too large, a few by over half. A weak moment can be several times too large, and even a large one may not be real."], "caution": "Some of these results are doubtful; see the notes after them.", "values": {"magnetic_order": "ferromagnetic", "kind_of_order_is_decided_in_this_method": true, "net_moment_μB_per_formula_unit": 4.19, "magnetisation_T": 1.15, "site_moments_μB": {"Co": 2.08, "Ni": 0.81}, "spin_polarisation_at_fermi_level_percent": -78, "list_of_orders": [{"order": "parallel spins", "energy_meV_per_magnetic_atom": 0}, {"order": "spins opposed in 1/6 of the Co–Ni pairs at 2.46 Å and 1/3 of the Co–Co pairs at 3.48 Å (0.6 μB on Ni)", "energy_meV_per_magnetic_atom": 76}, {"order": "spins opposed in 1/4 of the Co–Ni pairs at 2.46 Å and half of the Co–Co pairs at 3.48 Å (0.6 μB on Ni)", "energy_meV_per_magnetic_atom": 82}]}, "measured": ["Measured on Ni3Co (Fm-3m): ordered moment 1.9 μB (for Co, neutron diffraction).", "Measured on Ni3Co (Fm-3m): ordered moment 0.6 μB (for Ni, neutron diffraction).", "Measured on CoNi3 (alloy, Fm-3m): ordered moment 1.9 μB (for Co, neutron diffuse scattering).", "Measured on CoNi3 (alloy, Fm-3m): ordered moment 0.65 μB (for Ni, neutron diffuse scattering).", "Measured on Co0.25Ni0.75 (alloy, fcc, Fm-3m): saturation moment per atom 0.876 μB (298 K).", "Measured on CoNi3 (alloy, Fm-3m): saturation moment per atom 0.9625 μB (magnetic induction).", "Measured on Ni3Co (Fm-3m): saturation moment per atom 0.9 μB (extrapolated to 0 K and infinite field, magnetic induction).", "Measured on Co0.25Ni0.75 (alloy, Fm-3m): saturation moment per atom 0.89 μB."], "structure": {"cell": {"a": 4.922, "c": 4.039}, "sites": [["Co", "2c", "1/3", "2/3", 0.25], ["Ni", "6h", 0.8331, 0.6662, 0.25]], "relaxed_in": "r²SCAN", "starting_structure": "a calculated one from the Alexandria database"}, "ground_state": {"method": "r²SCAN", "program": "dft", "energy_above_hull_meV_per_atom": 37}, "notes_on_the_results": {"notes": ["By their coarse meshes of k-points, the list's energies can be several meV off.", "The polarisation is averaged over about 0.1 eV, and is negative since it favours the minority spin.", "Another structure of this formula, one built by analogy with a form of CoPt₃, in space group R-3m, lies 21 meV per atom below the crystal.", "This is the lowest state found from 11 collinear starts. The list's distances and energies, per Co or Ni atom, are from rougher runs with fewer k-points, on the structure relaxed from parallel spins. With the two compared states relaxed and with the full k-points, the best other state lies 70 meV per Co or Ni atom higher. The list leaves out further states, from +109 up."]}}